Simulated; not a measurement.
{"formula": "MoO2F2", "space_group": "Pmc2_1", "property": "one free layer's structure and bands, and the energy to peel it off the crystal", "method": {"name": "r²SCAN+rVV10, with HSE06 for the gap that is marked so", "program": "dft", "known_error": "In our tests its exfoliation energies lay within the wide scatter of measurements for three crystals and 35% under the one measurement for a fourth, the gaps of 11 monolayers were on average a fifth narrower than tunnelling spectra give on a substrate (which itself narrows them), and the ionisation energies of three dichalcogenides were within 0.15 eV of the usual values on a substrate, so that with the narrow gaps their affinities came out 0.4 to 0.6 eV too large, while wide-gap BN's ionisation energy was 1.5 eV too small. Those tests were all without HSE06."}, "notes": ["X lies along the layer's a, and Y along its b.", "The layer's values leave out spin–orbit coupling.", "The shortest contact between the crystal's layers is F–F.", "The layer was relaxed with about 14 Å of vacuum between its images, keeping its symmetry, and wasn't tested for distortions or unstable vibrations. Its cell is converged to about 0.3% by its stress, with any steps made between relaxations in fixed cells.", "The space group and the ground state are the bulk crystal's, as are the sizes of the errors in the later notes, though their warnings about the method hold for the layer too.", "The remaining notes are on the crystal's structure and ground state.", "In a wide-gap oxide of Ti, V, Nb, Ta, Mo or W, the gap in r²SCAN+rVV10 is typically 0 to 15% below the measured edge of absorption, by our tests."], "caution": "Some of these results are doubtful; see the notes after them.", "values": {"exfoliation_energy_meV_per_Å2": 3.3, "exfoliation_energy_meV_per_atom": 10, "layer_band_gap_eV": 3.04, "layer_gap_is_direct": false, "layer_least_direct_gap_eV": 3.67, "layer_valence_top_at": "X", "layer_conduction_bottom_at": "a point 0.1 of the way from Γ to X", "layer_band_gap_hse06_eV": 4.02, "layer_ionisation_energy_eV": 9.3, "layer_electron_affinity_eV": 6.26, "layer_magnetic_order": "none", "layer_thickness_between_outermost_nuclei_Å": 3.55, "layer_strain_when_freed_percent": 0.0, "layer_spacing_in_the_crystal_Å": 6.38, "shortest_contact_between_layers_Å": 2.83}, "structure": {"free_layer": {"layer_group_in_its_standard_setting": "pb2_1m", "cell": {"a": 3.944, "b": 7.793, "gamma": 90.0}, "columns": ["element", "x", "y", "height_Å"], "atoms": [["Mo", 0.0614, 0.6096, 0.0], ["Mo", 0.9386, 0.1096, 0.0], ["O", 0.0064, 0.3906, 0.0], ["O", 0.4935, 0.633, 0.0], ["O", 0.5065, 0.133, 0.0], ["O", 0.9936, 0.8906, 0.0], ["F", 0.0285, 0.1537, -1.774], ["F", 0.9715, 0.6537, -1.774], ["F", 0.0285, 0.1537, 1.774], ["F", 0.9715, 0.6537, 1.774]], "relaxed_in": "r²SCAN+rVV10"}, "bulk_crystal": {"cell": {"a": 6.38, "b": 3.944, "c": 7.793}, "sites": [["Mo", "2a", 0, 0.0614, 0], ["O", "2a", 0, 0.0063, 0.219], ["O", "2a", 0, 0.4935, 0.9765], ["F", "4c", 0.278, 0.0289, 0.4558]], "relaxed_in": "r²SCAN+rVV10", "starting_structure": "a calculated one from the Alexandria database"}}, "ground_state": {"method": "r²SCAN+rVV10", "program": "dft", "energy_above_hull_meV_per_atom": 61, "magnetic_order": "none"}, "notes_on_the_results": {"notes": ["The exfoliation energy lies outside the usual range, so it may be wrong.", "The crystal's layers may have a better stacking, from which peeling would take more, but the search for it didn't settle.", "Where the edges lie is less sure than the gap, since other valleys may come close.", "In HSE06, by the DFT code, at the same positions and without spin–orbit coupling, the layer's gap is 4.02 eV, indirect by 0.72 eV. The crystal's gap in HSE06 is 4.02 eV.", "The remaining notes are on the crystal's structure and ground state.", "The crystal lies 61 meV per atom above another structure of this formula, one from Alexandria in space group Cmcm."]}, "run_times": {"this_property": ["r²SCAN+rVV10 single point, 43 runs (10 atoms): from 7 s to 22 s (both of those: 90 k-points) on 4 vCPUs (AMD EPYC), summing to 11 min.", "r²SCAN+rVV10 relaxation in a fixed cell, 3 runs (10 atoms, 18 k-points, cell with vacuum): from 16 s to 26 s (both of those: 5 steps) on 4 vCPUs (AMD EPYC), summing to 66 s.", "r²SCAN+rVV10 single point with band energies (10 atoms, 18 k-points, bands at 45 k-points, cell with vacuum): 13 s on 16 vCPUs (AMD EPYC).", "r²SCAN+rVV10 single point with band energies, 2 runs (10 atoms, 18 k-points, cell with vacuum): 23 s (bands at 21 k-points) and 25 s (bands at 23 k-points) on 4 vCPUs (AMD EPYC).", "HSE06 single point with band energies, 2 runs (10 atoms, bands at 2 k-points): 17 s (45 k-points) and 26 s (18 k-points) on 16 vCPUs (AMD EPYC).", "Together these used 67 vCPU-minutes."]}}